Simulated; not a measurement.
{"formula": "Mg2UMoO6", "space_group": "R3", "property": "effective masses", "method": {"name": "r²SCAN+U without spin–orbit coupling or phonons, as the bare bands' conductivity masses, averaged over each edge's carriers at 300 K", "program": "The DFT code and BoltzTraP2 26.3.1"}, "notes": ["A carrier's mass is the harmonic mean over directions.", "The distance to the next band is the least at one k-point, among the states within 0.1 eV of the edge.", "A density-of-states mass is that of one band with both spins which would hold as many carriers.", "The moments are held in their order, which a real crystal may have lost at 300 K. Another order, even of nearly the same energy, can halve or double a heavy mass.", "These masses can depend strongly on the U, and with the same U two codes differed by a quarter in one of our tests. Real carriers in such a crystal may hop as small polarons, which are left out.", "In reality an actinide's 5f bands are much changed by spin–orbit coupling and by correlation, which are left out, so the figures for any edge that is made of them are only a rough guide.", "Coordinates of k are in the reciprocal axes of the conventional cell.", "The remaining notes are on the crystal's structure and ground state.", "The ground state's moments on uranium are the spins alone, without the orbital moments that spin–orbit coupling brings. The real moments on uranium, and their order, may be quite different, or they may vanish.", "The gap in r²SCAN+U may be too narrow, but a U on Mo or W can also open a gap in a crystal that is really a metal.", "r²SCAN+U can choose the wrong magnetic order, or give one to a crystal that really has none."], "caution": "Some of these results are doubtful; see the notes after them.", "structure": {"cell": {"a": 5.373, "c": 14.412}, "sites": [["Mg", "3a", 0, 0, 0], ["Mg", "3a", 0, 0, 0.4986], ["U", "3a", 0, 0, 0.2078], ["Mo", "3a", 0, 0, 0.7044], ["O", "9b", 0.0049, 0.7003, 0.1077], ["O", "9b", 0.0111, 0.3046, 0.6079]], "relaxed_in": "r²SCAN+U (U = 1 eV on uranium and 2.7 eV on Mo)", "starting_structure": "a calculated one from the Alexandria database"}, "values": {"electron_mass_mₑ": 4.2, "electron_masses_by_direction_mₑ": {"in the ab plane": 4.5, "along c": 3.7}, "electron_density_of_states_mass_mₑ": 5.8, "effective_density_of_conduction_states_at_300_K_per_cm3": 3.5e+20, "conduction_bottom_at": "zone-boundary point k = (0.5, 0, 0.5)", "distance_to_the_next_conduction_band_of_its_spin_eV": 0.04, "distance_to_the_conduction_bottom_of_the_other_spin_eV": 0.26, "hole_mass_mₑ": 7.3, "hole_masses_by_direction_mₑ": {"in the ab plane": 8.0, "along c": 6.2}, "hole_density_of_states_mass_mₑ": 13, "effective_density_of_valence_states_at_300_K_per_cm3": 1.2e+21, "valence_top_at": "near k = (0.66, −0.39, 0.54)", "distance_to_the_next_valence_band_of_its_spin_eV": 0.02, "distance_to_the_valence_top_of_the_other_spin_eV": 1.67}, "ground_state": {"method": "r²SCAN+U", "program": "dft", "energy_above_hull_meV_per_atom": 43, "magnetic_order": "ferromagnetic"}, "notes_on_the_results": {"notes": ["HSE06 puts the valence top near k = (0, 0.25, 1.25), so the holes' masses may differ from these."], "on_the_method": {"known_error": "We have no test on magnets or on bands as narrow as its electrons' and holes', whose masses depend strongly on the functional and the U, and whose real carriers often hop as small polarons."}}, "run_times": {"this_property": ["r²SCAN+U single point with band energies, 6 runs (10 atoms, 8×8×8 k-mesh, spin-polarised): from 29 s (bands at 299 k-points) to 86 s (bands at 320 k-points) on 16 vCPUs, summing to 4.6 min.", "BoltzTraP2, band interpolation and Boltzmann transport (10 atoms, 13 bands, 392 irreducible k-points): 13 s on 4 vCPUs (Intel Xeon).", "Together these used 74 vCPU-minutes."]}}